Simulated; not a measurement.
{"formula": "CsKCd2As2", "space_group": "P4mm", "property": "Bader charges", "method": {"name": "r²SCAN+rVV10, with Bader's analysis of the density", "program": "our DFT code", "known_error": "In our tests on over 100 crystals, our DFT code's and VASP's mean charges of an element differed by 0.01 e in the median, and by about 0.3 e at most, in perchlorates, where our DFT code's match a calculation with all the electrons."}, "notes": ["Sites are numbered by element in the order of the structure's list, and are given only where an element's atoms differ by 0.05 e or more.", "A Bader charge is not an oxidation state: in a salt it's usually smaller, and in an alloy it also counts how the atoms share the space.", "Our own script averages the atoms' charges, and gives any maximum of the density on a bond between two like atoms of a non-metal or metalloid to those atoms."], "caution": "The crystal's structure or ground state is in some doubt; see the notes after the results.", "structure": {"cell": {"a": 4.583, "c": 8.431}, "sites": [["Cs", "1a", 0, 0, 0], ["K", "1b", 0.5, 0.5, 0.3104], ["Cd", "2c", 0.5, 0, 0.6345], ["As", "1a", 0, 0, 0.4402], ["As", "1b", 0.5, 0.5, 0.8219]], "relaxed_in": "r²SCAN+rVV10", "starting_structure": "a calculated one from the Open Quantum Materials Database"}, "values": {"mean_charges_e": {"Cs": 0.67, "K": 0.77, "Cd": 0.44, "As": -1.16}, "charges_of_unlike_sites_e": {"As1": -1.21, "As2": -1.12}, "mean_basin_volumes_Å3": {"Cs": 39.6, "K": 23.5, "Cd": 21.0, "As": 36.0}}, "ground_state": {"method": "r²SCAN+rVV10", "program": "our DFT code", "energy_above_hull_meV_per_atom": 15, "magnetic_order": "none"}, "notes_on_the_results": {"notes": ["The remaining notes are on the crystal's structure and ground state.", "At its size, the gap in r²SCAN+rVV10 is typically 20 to 40% too narrow, by our tests, and can be under half the real one."]}, "run_times": {"this_property": ["Our DFT code, r²SCAN+rVV10 single point with Bader charges (6 atoms, 192 k-points): 28 s on 4 vCPUs (Intel Xeon)."]}}